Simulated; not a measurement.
{"material": "C2/c Ta₆S(001) on P6₃/mmc Pt₂B(0001)", "family": "joints between two conductors", "design": {"substrate": "Pt2B", "film": "Ta6S", "fit": 1}, "method": "One abrupt interface between two stoichiometric slabs in vacuum, at 0 K, with the film strained to the substrate. Indices are on the axes of each space group's standard setting. Each crystal was relaxed beforehand in r²SCAN+rVV10 in VASP. The learned potential PET-MAD ranked its faces and endings, and with D3 chose the arrangement, and but for magnetic metals and some other magnets set the film's thinning and inner displacements and each slab's far face, which DFT holds as they are. r²SCAN+rVV10 in our DFT code (PAW, 480 eV, dipole correction) relaxed up to 6 Å on each side of the interface, and the same atoms of each slab alone, for up to three pairs of endings. The values are those of the pair with the highest work of separation less the cost of its two cuts, which is the potential's less what the bare slabs gain in DFT.", "check_against_measurements": {"summary": "The works were compared with published values for 30 pairs. The 6 pairs of solid elements, whose values rest on estimated surface energies, were 0.27 J/m² off (root mean square), but the 24 of a metal on a carbide, nitride or boride, mostly measured as liquid drops and then raised by 28% (the median by which the solid metals' calculated surface energies exceed their liquids' measured surface tensions), were 1.3 J/m² too high on average, and their differences hardly beat predicting none (1.15 against 1.26 J/m²). The work functions of 41 faces, nearly all of elements, were 0.31 eV off, and 0.11 eV too low on average. Works between other compounds, and the distance, are unchecked. About a fifth of the library was added after this comparison: most of its magnets, ordered alloys and semimetals, every crystal of over 24 atoms, and those with Pr, Nd or a noble gas.", "properties": {"work of separation": {"bar": "missed, with an error in a change of 1.18 J/m², against a bar of 0.45 and 1.44 for predicting no change", "least_change_taken_as_resolved": "1.45 J/m²"}, "contact potential": {"bar": "missed, with an error in a change of 0.41 eV, against a bar of 0.30 and 0.82 for predicting no change", "least_change_taken_as_resolved": "0.45 eV"}}}, "warnings": ["Only those faces of Ta₆S that have small cells were tried, so it may have one of lower energy.", "Nothing tests how far the two crystals would react in time, or whether this interface could be grown. Other faces, endings or oxygen contents can give very different values."], "caution": "Some of these results are doubtful; see the notes after them.", "substrate": {"formula": "Pt2B", "space_group": "P6_3/mmc", "lattice_lengths_A": [2.923, 2.923, 10.326], "face": "(0001)", "cells_in_the_ending": 1, "outer_planes_before_relaxing": "Pt, B at 1.4 Å, Pt at 2.8 Å", "on_the_relaxed_bare_face": "each element's outermost atom lies at a depth of 0.0 Å for Pt and 1.4 Å for B", "bare_work_function_eV": 5.42}, "film": {"formula": "Ta6S", "space_group": "C2/c", "lattice_lengths_A": [14.161, 5.256, 14.791], "face": "(001)", "cells_in_the_ending": 1, "outer_planes_before_relaxing": "Ta, Ta₂ at 1.0 Å, Ta₂ at 1.9 Å, Ta₂ at 2.8 Å (the cut goes through a plane of Ta₂, and leaves it partly filled, with Ta)", "on_the_relaxed_bare_face": "each element's outermost atom lies at a depth of 0.0 Å for Ta and 4.5 Å for S", "note": "The lattice lengths are the unstrained crystal's, and the bare levels the strained film's.", "bare_work_function_eV": 3.68}, "fit": "1 cell of Ta₆S(001) on 5 of Pt₂B(0001), with [010] along [1-100], in 37.0 Å² and 73 atoms; the film is strained by +3.2% and −3.7% in the plane and +0.7% along its normal", "values": {"work_of_separation_J_per_m2": 5.59, "shortest_distance_across_A": 2.66, "contact_potential_eV": -1.74}, "standard_errors": {}, "definitions": {"work_of_separation_J_per_m2": "The energy to part the interface into two relaxed slabs, with the film still strained.", "shortest_distance_across_A": "The shortest distance between an atom of the substrate and one of the film.", "contact_potential_eV": "The film's work function less the substrate's, on the bare faces that join."}, "search": ["the learned potential PET-MAD, with D3's dispersion, relaxed 32 placings of 2 pairs of endings, and has a work of separation of 5.57 J/m² for this one", "Pt₂B ends, before relaxing and in one cell of its face, in Pt, B at 1.4 Å, Pt at 2.8 Å", "Ta₆S ends, before relaxing and in one cell of its face, in Ta, Ta₂ at 1.0 Å, Ta₂ at 1.9 Å, Ta₂ at 2.8 Å (the cut goes through a plane of Ta₂, and leaves it partly filled, with Ta)"], "other_endings": [], "bonding": "shortest distance across 2.66 Å (Ta–Pt, the film's atom first); contacts within 1.17 times their covalent radii and 0.7 Å of both atoms' shortest: Ta–Pt 48.6 per nm² at 2.66–3.24 Å, Ta–B 5.4 per nm² at 2.86–2.97 Å", "structure": {"cell_A": [[0.0, 5.063, 0.0], [-7.308, -2.532, 0.0], [0.0, 0.0, 40.32]], "symbols": "Pt B Pt Pt B Pt Pt B Pt Pt B Pt Pt B Pt Pt B Pt Pt B Pt Pt B Pt Pt B Pt Pt B Pt Pt B Pt Pt B Pt Pt B Pt Pt B Pt Pt B Pt Ta Ta S S Ta Ta Ta Ta Ta Ta Ta Ta Ta Ta Ta Ta S S Ta Ta Ta Ta Ta Ta Ta Ta Ta Ta", "substrate_atoms": 45, "positions_from_the_learned_potential_A": [[-5.84, 1.68, 6.59], [-4.38, 0.84, 7.93], [-5.84, 1.69, 9.38], [-4.38, 0.84, 11.76], [-5.85, 1.69, 13.14], [-4.38, 0.84, 14.53], [-5.83, 1.71, 16.83], [-4.37, 0.78, 18.06], [-6.3, 1.97, 20.44], [-2.92, 1.68, 6.59], [-1.46, 0.84, 7.93], [-2.92, 1.69, 9.38], [-1.46, 0.84, 11.76], [-2.92, 1.69, 13.14], [-1.46, 0.84, 14.53], [-2.87, 1.65, 16.82], [-1.55, 0.83, 18.31], [-3.05, 1.72, 19.56], [-4.38, -0.85, 6.59], [-2.92, 3.37, 7.93], [-4.38, -0.84, 9.38], [-2.92, 3.38, 11.76], [-4.38, -0.84, 13.14], [-2.92, 3.38, 14.53], [-4.32, -0.93, 16.85], [-2.93, 3.36, 18.16], [-3.66, -0.47, 21.43], [-7.31, -0.85, 6.59], [-5.84, -1.69, 7.93], [-7.3, -0.84, 9.38], [-5.85, -1.69, 11.76], [-0.0, 1.69, 13.14], [-5.85, -1.69, 14.53], [-7.26, -0.73, 17.49], [-6.13, 2.87, 18.49], [-5.28, -0.54, 19.45], [-1.46, 4.21, 6.59], [-7.3, 0.84, 7.93], [-1.46, 4.22, 9.38], [-0.0, 3.38, 11.76], [-1.46, 4.22, 13.14], [-0.0, 3.38, 14.53], [-1.39, 4.24, 16.89], [-7.08, 1.08, 18.53], [-1.62, 4.2, 19.63], [-3.96, 1.93, 33.73], [-5.36, -0.79, 32.92], [-1.8, 0.93, 33.48], [-5.98, 1.77, 32.52], [-2.08, 3.15, 32.11], [-3.53, 0.55, 31.49], [-0.38, 0.63, 31.48], [-4.61, 3.08, 30.5], [-6.67, 0.49, 30.46], [-1.93, 4.37, 29.51], [-2.0, 1.84, 29.5], [-4.58, 0.49, 28.65], [-6.7, -1.93, 28.57], [-3.62, 3.14, 27.6], [-0.37, 3.04, 27.49], [-2.13, 0.56, 26.82], [-5.61, 1.83, 26.79], [-2.02, 3.14, 25.76], [-5.56, -0.53, 25.67], [-7.25, 2.01, 24.98], [-4.08, 1.97, 24.9], [-0.91, 1.94, 23.9], [-3.09, -0.48, 24.13], [-5.7, -1.81, 22.89], [-5.72, 0.71, 22.89], [-1.04, 4.48, 22.28], [-3.06, 2.03, 22.18], [-0.36, 1.92, 20.8]], "relaxed_positions_A": [[-5.84, 1.68, 6.59], [-4.38, 0.84, 7.93], [-5.84, 1.69, 9.38], [-4.38, 0.84, 11.76], [-5.85, 1.69, 13.14], [-4.38, 0.84, 14.53], [-5.79, 1.72, 16.81], [-4.37, 0.78, 18.02], [-6.25, 1.95, 20.43], [-2.92, 1.68, 6.59], [-1.46, 0.84, 7.93], [-2.92, 1.69, 9.38], [-1.46, 0.84, 11.76], [-2.92, 1.69, 13.14], [-1.46, 0.84, 14.53], [-2.81, 1.61, 16.84], [-1.49, 0.85, 18.34], [-3.06, 1.68, 19.57], [-4.38, -0.85, 6.59], [-2.92, 3.37, 7.93], [-4.38, -0.84, 9.38], [-2.92, 3.38, 11.76], [-4.38, -0.84, 13.14], [-2.92, 3.38, 14.53], [-4.36, -0.96, 16.88], [-2.89, 3.33, 18.12], [-3.54, -0.55, 21.45], [-7.31, -0.85, 6.59], [-5.84, -1.69, 7.93], [-7.3, -0.84, 9.38], [-5.85, -1.69, 11.76], [0.0, 1.69, 13.14], [-5.85, -1.69, 14.53], [-7.19, -0.68, 17.55], [-6.06, 2.9, 18.49], [-5.18, -0.54, 19.51], [-1.46, 4.21, 6.59], [-7.3, 0.84, 7.93], [-1.46, 4.22, 9.38], [0.0, 3.38, 11.76], [-1.46, 4.22, 13.14], [0.0, 3.38, 14.53], [-1.39, 4.22, 16.91], [-7.13, 1.19, 18.43], [-1.59, 4.19, 19.62], [-3.92, 1.88, 33.75], [-5.33, -0.84, 32.93], [-1.76, 0.89, 33.49], [-5.95, 1.72, 32.54], [-2.05, 3.1, 32.13], [-3.5, 0.5, 31.51], [-0.35, 0.58, 31.5], [-4.58, 3.03, 30.52], [-6.63, 0.44, 30.48], [-1.9, 4.32, 29.53], [-1.97, 1.79, 29.52], [-4.55, 0.44, 28.67], [-6.67, -1.97, 28.59], [-3.59, 3.09, 27.62], [-0.34, 3.0, 27.51], [-2.1, 0.52, 26.84], [-5.57, 1.78, 26.81], [-1.98, 3.11, 25.77], [-5.53, -0.58, 25.64], [-7.2, 1.99, 24.99], [-4.03, 1.91, 24.92], [-0.85, 1.91, 23.94], [-3.01, -0.52, 24.12], [-5.61, -1.86, 22.88], [-5.63, 0.66, 22.86], [-0.93, 4.43, 22.27], [-2.97, 2.01, 22.21], [-0.28, 1.88, 20.72]], "largest_force_eV_per_A": 0.034}, "notes_on_the_results": {"warnings": ["The joined cell has rearranged, moving an atom of Pt in Pt₂B by 2.2 Å, and another search could end elsewhere.", "The crystals have begun to react or mix, and the values include that. These atoms have lost at least half of their shortest bonds to their own crystal, and are bonded to the other: 1 Pt of Pt₂B (from B to Ta)."]}, "run_times": ["structure search with the learned potential PET-MAD and D3 (73 atoms): 137 s on 16 vCPUs (AMD EPYC).", "r²SCAN+rVV10 relaxation of a slab in our DFT code, 3 runs (28 to 73 atoms): 29 to 121 s each on 16 vCPUs (AMD EPYC, Intel Xeon).", "r²SCAN+rVV10 single point of a slab in our DFT code, 3 runs (28 to 73 atoms): 36 to 225 s each on 16 vCPUs (AMD EPYC, Intel Xeon)."]}